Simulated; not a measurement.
{"formula": "K2SrSnTe4", "space_group": "I-42m", "property": "orbital make-up of the electronic states", "method": {"name": "r²SCAN+rVV10, with Löwdin's projections of the states", "program": "our DFT code", "known_error": "In our tests on 61 crystals, our DFT code and VASP agreed within 0.05 eV on a centre and 1 point on a share nine times in ten, but another choice of orbitals often changes a share by 10 to 60% of itself, and typically moves a centre by 0.1 eV, or by 0.3 for an early metal's d and 0.7 for a metal's p."}, "notes": ["Our DFT code projects the states on free atoms' orbitals, made orthogonal by Löwdin's method, and our own script averages over energy, so counts and shares are approximate.", "A shell's centre is the mean energy of the middle 80% of its filled states, over all its element's atoms, and its marks are the means around their 10% and 90% points. Its count includes its share of the bonds, so a formally empty shell has one too.", "Energies are from the valence-band top, and states are counted down to −17 eV. A shell may have gaps between its marks, so its centre is a mean and needn't be a level. Weight in a distant band can pull a mark far out, and the centre too.", "The shares of the highest filled and the lowest empty state are means over any states that are degenerate with them. Those within 0.3 eV can differ, since a flatter band nearby can outweigh that state.", "The rest of the states lies in shells that aren't named, such as most elements' outer s, or in no orbital, as between the atoms. Most metals' empty p shells aren't projected on, so their neighbours' counts and shares take in part of that weight.", "The empty d shell of Sr is projected on for the shares, and not for the counts.", "The d shell of Sr is wide enough to take in part of the neighbours' states, so its weight in the filled states can be too high.", "These states are calculated without spin–orbit coupling, which would split Sn 5p and Te 5p.", "The remaining notes are on the crystal's structure and ground state.", "Without spin–orbit coupling, a narrow gap in r²SCAN+rVV10 of a compound of Sb, Te, Hg or Tl can be too wide as well as too narrow."], "values": {"filled_shells": {"K 3p": {"electrons_per_atom": 6.0, "centre_eV": -13.63, "lower_mark_eV": -13.7, "upper_mark_eV": -13.6}, "Sn 5s": {"electrons_per_atom": 1.4, "centre_eV": -7.47, "lower_mark_eV": -11.0, "upper_mark_eV": -6.0}, "Sn 5p": {"electrons_per_atom": 2.3, "centre_eV": null, "lower_mark_eV": null, "upper_mark_eV": -1.7}, "Te 5s": {"electrons_per_atom": 1.8, "centre_eV": -10.11, "lower_mark_eV": -11.0, "upper_mark_eV": -7.5}, "Te 5p": {"electrons_per_atom": 4.8, "centre_eV": -1.41, "lower_mark_eV": -3.3, "upper_mark_eV": -0.4}}, "shares_within_0.3_eV_of_the_valence_band_top_percent": {"Te 5p": 94, "Sr 4d": 2, "Sn 5p": 1, "the rest": 2}, "shares_within_0.3_eV_of_the_conduction_band_bottom_percent": {"Te 5p": 52, "Sn 5s": 35, "Sr 4d": 6, "the rest": 7}, "shares_of_the_highest_filled_state_percent": {"Te 5p": 98, "the rest": 2}, "shares_of_the_lowest_empty_state_percent": {"Te 5p": 48, "Sn 5s": 38, "Sr 4d": 6, "the rest": 8}}, "structure": {"cell": {"a": 8.447, "c": 8.022}, "sites": [["K", "4c", 0, 0.5, 0], ["Sr", "2a", 0, 0, 0], ["Sn", "2b", 0, 0, 0.5], ["Te", "8i", 0.1886, 0.1886, 0.2961]], "relaxed_in": "r²SCAN+rVV10", "starting_structure": "a calculated one, made by putting other elements into a structure from the Materials Project or the Crystallography Open Database and relaxing it with the learned potential PET-OMat"}, "ground_state": {"method": "r²SCAN+rVV10", "program": "our DFT code", "energy_above_hull_meV_per_atom": 25, "magnetic_order": "none"}, "notes_on_the_results": {"notes": ["Part of Sn 5p lies far down, among the s bands, which pull its lower mark down to −10.1 eV, and can pull its centre too, which comes out at −3.90 eV, so neither is given as a value.", "The highest energy at which K 3p holds most of the states is −13.53 eV, and the next band begins 2.20 eV above that."]}, "run_times": {"this_property": ["Our DFT code, r²SCAN+rVV10 single point with density of states, 2 runs (8 atoms, 5×5×5 k-mesh, 10×10×10 k-mesh for the density of states): 49 to 57 s each on 16 vCPUs (Intel Xeon).", "Of these, the runs added for the analysis of the shells (methods run: r²SCAN+rVV10) used 13 vCPU-minutes.", "Of these, the runs added for the analysis of the band edges (methods run: r²SCAN+rVV10) used 15 vCPU-minutes.", "A calculation may also rest on runs that weren't added for it."]}}